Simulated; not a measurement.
{"formula": "CsMnPuI6", "space_group": "P312", "property": "band gap", "method": {"name": "HSE06, without phonons or spin–orbit coupling", "program": "dft", "known_error": "We have no test on such magnets, and in our tests on four magnetic dioxides of actinides HSE06 missed the measured gap by 0.3 eV on average."}, "notes": ["Whether the gap is direct is judged in the zone of the magnetic cell, which is twice as large as the crystal's primitive cell and folds its bands.", "Excitations within a partly filled d shell can absorb light far below this gap.", "Spin–orbit coupling, which is left out, splits a partly filled f shell, and may change this gap markedly.", "The remaining notes are on the crystal's structure and ground state.", "A partly filled 5f shell has several states in r²SCAN, and a calculation can end in one that is up to 0.1 eV per atom above the lowest, with another gap and another ranking of the magnetic orders.", "r²SCAN puts the filled 5f levels of plutonium too high and the empty ones too low, so the real gap may be much wider than r²SCAN's, as it was by 1.5 to 2 eV in our tests of three dioxides.", "r²SCAN+U+rVV10 can choose the wrong magnetic order, or give one to a crystal that really has none."], "caution": "The crystal's structure or ground state is in some doubt; see the notes after the results.", "structure": {"cell": {"a": 7.714, "c": 8.502}, "sites": [["Cs", "1a", 0, 0, 0], ["Mn", "1d", "1/3", "2/3", 0.5], ["Pu", "1f", "2/3", "1/3", 0.5], ["I", "6l", 0.017, 0.3711, 0.297]], "relaxed_in": "r²SCAN+U+rVV10 (U = 1.7 eV on Mn)", "starting_structure": "a calculated one from the Alexandria database"}, "values": {"band_gap_eV": 2.89, "gap_type": "indirect, but nearly direct", "least_direct_gap_eV": 2.9, "band_gap_with_spin_orbit_eV": null, "sizes_of_the_largest_moments_within_atomic_spheres_μB": {"Pu": 4.9, "Mn": 4.63}}, "ground_state": {"method": "r²SCAN+U+rVV10", "program": "dft", "energy_above_hull_meV_per_atom": 57, "band_gap_eV": 1.06, "band_gap_with_spin_orbit_eV": 0.91, "magnetic_order": "antiferromagnetic"}, "notes_on_the_results": {"notes": ["HSE06 with spin–orbit coupling isn't set up here for magnets. The change that the coupling makes in r²SCAN+U+rVV10 would leave a gap of 2.74 eV, but what it does to this partly filled shell there needn't hold in HSE06.", "The remaining notes are on the crystal's structure and ground state.", "The ground state's moments on plutonium are the spins alone, without the orbital moments that spin–orbit coupling brings. The real moments on plutonium, and their order, may be quite different, or they may vanish.", "In its magnetic order, a distortion shifts atoms by up to 0.02 Å, which is averaged out in the structure that is given.", "The ground state's band edges weren't searched for again with spin–orbit coupling, so its gap with that may be too wide."]}, "run_times": {"this_property": ["HSE06 single point with band energies, 2 runs (18 atoms, 8 k-points, bands at 6 k-points, spin-polarised): 24 to 29 min each on 32 vCPUs (Intel Xeon).", "PBEsol+U single point, 2 runs (18 atoms, 4 k-points, spin-polarised): 50 s to 2.9 min each on 4 vCPUs (Intel Xeon).", "PBEsol+U search for the lowest filling of the orbitals (18 atoms, 4 k-points, spin-polarised, light settings): 6.7 min on 4 vCPUs (Intel Xeon).", "Together these used 29 vCPU-hours."]}}